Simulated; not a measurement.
{"material": "amorphous SiO₂/largely crystalline HfO₂ with an oxide layer of 75% In and 25% V", "family": "dipole layers between amorphous silica and largely crystalline hafnia", "design": {"dopant": "In", "codopant": "V", "share": 25}, "added_cations_1e14_per_cm2": {"In": 5.44, "V": 1.81}, "method": "Learned potentials made this structure. NEP89 quenched the two films, and PET-MAD relaxed them, and then, with every mass set to 25 u, melted the middle of the stack at 5000 K, held it at 3200 K for 4.5 ps, cooled it to 1400 K in 9 ps and then to 100 K, and relaxed it. r²SCAN at 500 eV (PAW, Γ point, dipole correction) then relaxed it for up to 12 steps, towards 0.12 eV/Å. Atoms tagged 0 stayed where the potentials put them, and those tagged 2 moved as one body. The undoped stacks' and crystalline oxides' values were calculated beforehand in the DFT code, with the same PAW files. A threshold shift is the vacuum step of a blank, which is the same stack with a layer of HfO₂, less this stack's.", "check_against_measurements": "This method missed its check: for six elements, differences between mean shifts were 0.32 V off, where 0.25 was allowed and predicting no change gives 0.44. That supports a large change's direction, and not its size. The other quantities are unchecked. No measured shift was compared for In. No measured shift was compared for V.", "limits": "There is no silicon channel, gate metal or fixed charge, and the layer was put at the interface by hand. The potentials have no explicit long-range electrostatics. PET-MAD's energies favour large dipoles more than r²SCAN's do, so it probably exaggerates differences between layers. The slab's free faces can set its gap. The melt's height is fixed by an assumed volume for each oxide, which the added thickness mostly repeats.", "note": "This is one small glass. Its step scatters from glass to glass by 0.6 to 1.2 V, depending on the layer, so only the mean of many is a prediction. A state's shares are as the DFT code divides it among the atoms, and another division would give other shares.", "zero_of_the_shifts": "The blank only adds HfO₂ to HfO₂, which should shift nothing, yet its vacuum step lies 0.26 ± 0.05 V from that of the stack with no layer, for an unknown cause. So the zero of these shifts is unsure by about that much, and those from the blank were mostly more negative than the measured ones. This layer's mean shift is negative from the blank and positive from the stack with no layer, so the calculation doesn't show which way it moves a threshold.", "threshold_shift_of_all_cells_V": {"mean": -0.093, "standard_error": 0.066, "cells": 123, "mean_from_the_stack_with_no_layer": 0.174}, "r2SCAN": {"vacuum_step_hafnia_less_silica_eV": -1.226, "slab_gap_eV": 3.22, "highest_filled_state_shares": {"O": 0.95, "Si": 0.0, "Hf": 0.04, "In": 0.01, "V": 0.0}, "lowest_empty_state_shares": {"O": 0.37, "Si": 0.02, "Hf": 0.02, "In": 0.14, "V": 0.44}, "threshold_shift_V": -0.069, "largest_force_left_eV_per_angstrom": 0.067, "dopants": {"In": {"effective_coordination_number": 4.78, "oxygen_bond_angstrom": 2.122, "share_of_its_oxygens_on_Si": 0.28, "share_of_its_oxygens_on_Hf": 0.69}, "V": {"effective_coordination_number": 3.75, "oxygen_bond_angstrom": 1.694, "share_of_its_oxygens_on_Si": 0.25, "share_of_its_oxygens_on_Hf": 0.5}}, "Si_O_Si_bridges": 44, "oxygens_on_one_Si": 8, "O_O_bonds": 0}, "structure_from_the_learned_potentials": {"cell_angstrom": [10.5, 10.5, 29.0], "elements": "O O Si O O O O Si O O O Si O O O Si O Si Si O O O O O O O Si O Si Si O O O Si O O Si O Si O Si O O O O Si O O Si O Si O O O O Si O O Si O O Si Si O O Si Si O Si Si O O O O Hf O O O O O O O O O Hf Hf O Hf Hf O O Hf O Hf O O O Hf O Hf Hf O O O O O O Hf Hf O O O Hf Hf O O Hf O Hf O O Hf O O O Hf O O O O Hf Hf O Hf O O O Hf O O O O Hf Hf O O O In V O In O O O O V In In O O In O O O O In", "tags": "1000100110000110010010110010011010101111100110011111001110000100111100112212111222122212111221121121212122212211121212112222122111122211211121211111111111111111111111", "positions_angstrom": [[6.526, 9.053, 9.705], [10.329, 9.98, 5.31], [3.38, 1.358, 6.013], [6.757, 5.049, 8.207], [0.344, 9.47, 10.021], [6.169, 8.656, 5.51], [4.841, 9.188, 7.692], [4.58, 9.203, 11.876], [3.193, 5.228, 11.817], [3.032, 5.545, 5.085], [8.821, 7.913, 5.386], [7.364, 7.682, 6.053], [7.902, 3.769, 6.238], [8.783, 7.927, 10.234], [3.293, 1.799, 10.253], [0.332, 0.782, 6.128], [10.494, 8.426, 7.418], [4.273, 2.031, 8.972], [10.331, 9.633, 8.507], [9.469, 2.91, 8.234], [9.384, 4.469, 10.595], [4.723, 3.605, 8.834], [5.232, 5.855, 10.232], [5.445, 0.899, 9.151], [10.488, 4.592, 6.53], [1.016, 7.548, 5.119], [10.231, 3.521, 9.561], [3.54, 8.05, 5.747], [9.413, 3.357, 6.673], [4.599, 5.99, 11.734], [0.403, 3.95, 12.725], [0.295, 0.471, 7.732], [0.299, 2.361, 10.577], [10.304, 8.426, 5.788], [4.525, 7.549, 12.16], [1.853, 0.997, 5.693], [9.596, 9.133, 11.084], [0.085, 6.831, 14.408], [3.46, 1.51, 11.838], [1.088, 4.725, 18.14], [0.497, 2.343, 12.201], [9.912, 2.078, 5.806], [6.963, 6.157, 5.75], [5.62, 4.959, 12.678], [0.902, 4.506, 8.996], [3.625, 4.202, 5.851], [1.872, 6.428, 7.25], [3.562, 10.475, 12.324], [7.874, 8.583, 9.025], [4.183, 9.307, 10.284], [5.854, 4.565, 9.462], [10.04, 1.495, 13.092], [3.558, 1.579, 7.62], [3.666, 2.724, 5.161], [6.528, 3.617, 10.619], [5.218, 9.774, 9.143], [4.7, 2.461, 12.319], [4.324, 0.111, 5.546], [2.386, 6.914, 5.767], [5.187, 4.408, 6.218], [7.48, 7.823, 7.653], [0.662, 7.454, 13.012], [4.714, 9.126, 6.091], [2.556, 3.998, 7.074], [10.351, 8.725, 12.463], [9.808, 5.084, 12.044], [6.024, 3.41, 12.153], [2.131, 2.206, 12.57], [6.7, 4.818, 6.596], [1.29, 4.928, 7.486], [8.569, 5.345, 12.973], [8.72, 9.876, 8.56], [6.392, 5.709, 23.851], [1.142, 8.463, 22.09], [6.437, 3.25, 18.203], [1.134, 5.736, 21.899], [8.173, 10.112, 18.208], [3.096, 1.715, 19.585], [2.895, 4.532, 20.247], [4.646, 8.465, 22.078], [4.644, 0.49, 21.894], [6.392, 0.459, 23.846], [8.4, 7.434, 18.779], [2.89, 5.711, 23.845], [9.895, 9.583, 22.388], [8.14, 1.746, 23.483], [8.059, 8.009, 14.184], [8.141, 6.995, 23.48], [1.165, 0.772, 19.709], [6.492, 9.06, 16.555], [8.099, 4.49, 18.294], [4.642, 1.748, 23.477], [4.641, 3.214, 22.088], [4.728, 0.525, 19.695], [6.316, 4.45, 20.106], [9.892, 8.148, 23.915], [4.489, 9.477, 18.422], [8.145, 0.808, 19.855], [6.39, 8.15, 23.902], [4.669, 5.748, 19.707], [4.642, 7.0, 23.472], [2.75, 7.717, 16.598], [6.39, 2.9, 23.912], [1.141, 9.909, 18.222], [1.138, 3.211, 22.087], [9.889, 5.706, 23.851], [8.148, 8.46, 22.09], [6.164, 8.728, 14.568], [9.887, 4.33, 22.38], [9.888, 2.898, 23.908], [4.487, 4.222, 18.062], [9.821, 1.913, 19.966], [7.966, 5.801, 19.816], [2.888, 4.331, 22.38], [9.88, 4.923, 20.24], [2.895, 8.15, 23.902], [9.833, 8.804, 18.409], [9.895, 0.458, 23.86], [1.258, 5.802, 19.801], [3.056, 7.004, 19.71], [2.889, 2.899, 23.908], [2.895, 9.582, 22.377], [8.147, 0.484, 21.902], [4.643, 5.735, 21.895], [5.114, 6.652, 17.868], [1.14, 1.746, 23.48], [2.896, 0.458, 23.844], [6.457, 9.847, 20.24], [9.651, 8.524, 16.415], [5.521, 1.434, 17.502], [7.08, 0.514, 16.702], [6.392, 4.331, 22.382], [8.138, 3.207, 22.088], [1.139, 6.997, 23.479], [9.866, 9.851, 20.225], [7.223, 0.237, 14.738], [8.139, 5.734, 21.899], [2.677, 8.562, 18.501], [0.386, 6.297, 11.899], [2.794, 9.827, 20.268], [1.137, 0.488, 21.899], [0.737, 7.495, 18.939], [6.398, 9.583, 22.377], [4.711, 5.532, 16.243], [7.168, 2.84, 13.116], [5.957, 9.548, 12.643], [2.183, 7.706, 13.469], [9.875, 3.37, 18.381], [2.638, 8.58, 15.044], [5.742, 6.665, 14.92], [2.413, 4.407, 13.456], [3.173, 4.685, 15.257], [6.409, 1.891, 19.807], [4.221, 9.174, 14.767], [8.578, 10.316, 11.374], [9.165, 7.353, 15.279], [2.643, 3.308, 18.326], [6.355, 8.345, 18.554], [6.183, 4.167, 16.087], [6.255, 6.967, 20.144], [8.061, 0.888, 12.988], [1.674, 9.817, 15.22], [1.008, 2.08, 18.069], [8.102, 2.074, 17.624], [8.493, 5.971, 15.923], [7.213, 5.043, 14.455]]}, "structure_after_r2SCAN": {"cell_angstrom": [10.5, 10.5, 29.0], "elements": "O O Si O O O O Si O O O Si O O O Si O Si Si O O O O O O O Si O Si Si O O O Si O O Si O Si O Si O O O O Si O O Si O Si O O O O Si O O Si O O Si Si O O Si Si O Si Si O O O O Hf O O O O O O O O O Hf Hf O Hf Hf O O Hf O Hf O O O Hf O Hf Hf O O O O O O Hf Hf O O O Hf Hf O O Hf O Hf O O Hf O O O Hf O O O O Hf Hf O Hf O O O Hf O O O O Hf Hf O O O In V O In O O O O V In In O O In O O O O In", "tags": "1000100110000110010010110010011010101111100110011111001110000100111100112212111222122212111221121121212122212211121212112222122111122211211121211111111111111111111111", "positions_angstrom": [[6.489, 9.076, 9.69], [10.329, 9.98, 5.31], [3.38, 1.358, 6.013], [6.757, 5.049, 8.207], [0.31, 9.485, 10.029], [6.169, 8.656, 5.51], [4.841, 9.188, 7.692], [4.45, 9.284, 11.81], [3.092, 5.322, 11.688], [3.032, 5.545, 5.085], [8.821, 7.913, 5.386], [7.364, 7.682, 6.053], [7.902, 3.769, 6.238], [8.728, 7.973, 10.245], [3.216, 1.855, 10.213], [0.332, 0.782, 6.128], [10.494, 8.426, 7.418], [4.248, 2.05, 8.973], [10.331, 9.633, 8.507], [9.469, 2.91, 8.234], [9.306, 4.523, 10.521], [4.723, 3.605, 8.834], [5.195, 5.902, 10.174], [5.427, 0.93, 9.176], [10.488, 4.592, 6.53], [1.016, 7.548, 5.119], [10.198, 3.557, 9.546], [3.54, 8.05, 5.747], [9.413, 3.357, 6.673], [4.509, 6.065, 11.65], [0.255, 4.015, 12.681], [0.295, 0.471, 7.732], [0.225, 2.398, 10.572], [10.304, 8.426, 5.788], [4.443, 7.624, 12.088], [1.853, 0.997, 5.693], [9.523, 9.207, 11.059], [-0.02, 6.925, 14.365], [3.357, 1.589, 11.803], [0.75, 4.874, 17.934], [0.409, 2.405, 12.191], [9.912, 2.078, 5.806], [6.963, 6.157, 5.75], [5.483, 5.024, 12.628], [0.892, 4.523, 8.997], [3.625, 4.202, 5.851], [1.872, 6.428, 7.25], [3.417, 10.542, 12.252], [7.842, 8.609, 9.014], [4.096, 9.367, 10.217], [5.832, 4.593, 9.452], [9.962, 1.55, 13.089], [3.558, 1.579, 7.62], [3.666, 2.724, 5.161], [6.49, 3.667, 10.629], [5.192, 9.808, 9.129], [4.622, 2.504, 12.278], [4.324, 0.111, 5.546], [2.386, 6.914, 5.767], [5.187, 4.408, 6.218], [7.48, 7.823, 7.653], [0.542, 7.517, 12.954], [4.714, 9.126, 6.091], [2.556, 3.998, 7.074], [10.235, 8.8, 12.453], [9.678, 5.145, 11.977], [5.924, 3.473, 12.14], [2.045, 2.311, 12.535], [6.7, 4.818, 6.596], [1.29, 4.928, 7.486], [8.433, 5.431, 12.888], [8.713, 9.881, 8.541], [6.034, 5.833, 23.656], [0.784, 8.587, 21.895], [6.103, 3.396, 18.009], [0.775, 5.859, 21.704], [7.864, 10.274, 18.038], [2.762, 1.849, 19.375], [2.544, 4.661, 20.044], [4.288, 8.589, 21.884], [4.286, 0.614, 21.699], [6.034, 0.583, 23.651], [8.072, 7.581, 18.616], [2.531, 5.834, 23.65], [9.536, 9.707, 22.193], [7.782, 1.87, 23.288], [7.901, 8.064, 14.008], [7.783, 7.119, 23.286], [0.826, 0.911, 19.515], [6.222, 9.204, 16.401], [7.76, 4.624, 18.12], [4.284, 1.872, 23.282], [4.282, 3.337, 21.893], [4.397, 0.674, 19.5], [5.971, 4.586, 19.915], [9.534, 8.272, 23.72], [4.148, 9.618, 18.24], [7.818, 0.96, 19.69], [6.032, 8.274, 23.708], [4.331, 5.889, 19.536], [4.283, 7.124, 23.277], [2.554, 7.846, 16.42], [6.031, 3.024, 23.717], [0.796, 10.059, 18.022], [0.78, 3.334, 21.893], [9.531, 5.83, 23.656], [7.79, 8.584, 21.895], [6.022, 8.823, 14.433], [9.529, 4.454, 22.186], [9.53, 3.022, 23.713], [4.162, 4.369, 17.875], [9.483, 2.065, 19.781], [7.622, 5.938, 19.633], [2.53, 4.455, 22.186], [9.538, 5.057, 20.046], [2.537, 8.273, 23.707], [9.5, 8.947, 18.238], [9.537, 0.581, 23.665], [0.915, 5.939, 19.603], [2.719, 7.133, 19.496], [2.531, 3.023, 23.713], [2.537, 9.706, 22.182], [7.789, 0.608, 21.708], [4.285, 5.859, 21.7], [4.856, 6.782, 17.71], [0.782, 1.87, 23.285], [2.538, 0.582, 23.65], [6.116, 9.98, 20.048], [9.373, 8.685, 16.235], [5.216, 1.57, 17.309], [6.801, 0.671, 16.53], [6.034, 4.455, 22.187], [7.78, 3.33, 21.893], [0.78, 7.121, 23.284], [9.524, 9.99, 20.04], [7.074, 0.315, 14.598], [7.781, 5.858, 21.704], [2.33, 8.713, 18.327], [0.275, 6.351, 11.855], [2.424, 9.957, 20.07], [0.779, 0.612, 21.704], [0.409, 7.631, 18.728], [6.04, 9.706, 22.182], [4.468, 5.696, 16.083], [7.063, 2.938, 13.129], [5.84, 9.671, 12.523], [2.081, 7.761, 13.352], [9.548, 3.515, 18.175], [2.491, 8.715, 14.888], [5.568, 6.786, 14.785], [2.238, 4.597, 13.332], [2.907, 4.842, 15.159], [6.071, 2.021, 19.622], [4.07, 9.295, 14.583], [8.527, 10.419, 11.3], [8.996, 7.452, 15.138], [2.312, 3.456, 18.111], [6.028, 8.497, 18.398], [5.922, 4.301, 15.95], [5.912, 7.105, 19.99], [7.978, 0.985, 12.906], [1.504, 9.942, 15.04], [0.676, 2.22, 17.885], [7.794, 2.236, 17.419], [8.322, 6.083, 15.812], [7.043, 5.154, 14.372]]}, "run_times": ["melt and quench of 2 cells with the learned potential PET-MAD, 64 runs (166 atoms): 2,128 to 5,548 s each on 4 vCPUs (AMD EPYC, Intel Xeon).", "r²SCAN relaxation, 127 runs (166 atoms): 118 to 1,987 s each on 16 vCPUs (AMD EPYC, Intel Xeon).", "HSE06 single point, 4 runs (166 atoms): 522 to 996 s each on 16 vCPUs (AMD EPYC, Intel Xeon)."]}